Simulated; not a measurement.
{"formula": "SrVO3", "space_group": "Pm-3m", "property": "core-level shift in X-ray photoemission", "of": {"line": "V 2p", "reference": "vanadium, in space group 229"}, "method": {"name": "r²SCAN without a U or spin–orbit coupling, with a core electron lifted to the Fermi level on one atom in a supercell of 40 atoms, and the valence electrons relaxed (ΔSCF). Our own script subtracts the reference crystal's result", "program": "VASP 6.6.1", "known_error": "Our only tests on magnets were ten lines of Fe, Co, Ni, NiO, Co₃Sn₂S₂, CuBi₂O₄ and VN (to which r²SCAN gives moments), of which divalent Cu's lay 1.5 eV below the measured one, and the others from 0.7 below to 0.4 above, while in ionic oxides without moments most lines were about 1 eV too high."}, "notes": ["A positive shift is a higher binding energy than the reference's. The initial-state part is from the level's depth in the ground state, and the screening part is positive where the hole is screened less well than in the reference. Satellites, vibrations and surfaces are left out.", "The level's depth is from the crystal's own cell, and the screening part from two runs of the supercell with the same settings, with the hole and without. There the hole's atom is a species of its own, and the others may have softer PAW files.", "The reference was calculated at its measured structure.", "The remaining notes are on the crystal's structure and ground state.", "A real form can lie above another if it is made at high pressure or temperature. DFT can also misrank two forms, as r²SCAN puts rutile above anatase, and hcp Co above bcc.", "r²SCAN+U can choose the wrong magnetic order, or give one to a crystal that really has none.", "A U can give moments to a compound with one d electron that really has none, as it does the metal SrVO₃, and VO₂, whose ions really pair."], "caution": "Some of these results are doubtful; see the notes after them.", "values": {"binding_energy_from_the_fermi_level_eV": 514.57, "binding_energy_shift_eV": 2.47, "initial_state_part_eV": 2.41, "screening_part_eV": 0.05, "counted_from": "the Fermi level", "reference_counted_from": "the Fermi level"}, "structure": {"cell": {"a": 3.844}, "sites": [["Sr", "1a", 0, 0, 0], ["V", "1b", 0.5, 0.5, 0.5], ["O", "3c", 0, 0.5, 0.5]], "relaxed_in": "r²SCAN+U (U = 1 eV on V)", "starting_structure": "a measured one from the Crystallography Open Database"}, "ground_state": {"method": "r²SCAN+U", "program": "our DFT code", "energy_above_hull_meV_per_atom": 12, "magnetic_order": "ferromagnetic"}, "notes_on_the_results": {"notes": ["The spins were started in the crystal's ferromagnetic order, but without its U. The reference, vanadium, is calculated with no moments allowed, so any shift includes what the moments themselves do. The calculated moment on V, if it is real, would split the line into a multiplet. That is left out, since the level is averaged over both spins, so a spectrum's tallest peak may lie elsewhere. The hole changes its atom's valence moment from 0.8 to 0.1 μB. A real line then has satellites, and this is the energy of its best screened part.", "A magnetic oxide or halide that has no gap here may be a false metal, whose orbitals can rearrange throughout the supercell once the hole lowers the symmetry, and so make the hole too cheap. A cell of 20 atoms gives the same cost within 0.1 eV, which shows no sign of such a rearrangement. It doesn't tell whether the real crystal has a gap.", "The remaining notes are on the crystal's structure and ground state.", "The crystal lies 12 meV per atom above another structure of this formula, one built by analogy with a form of CaVO₃, in space group Cmmm.", "The V ions lie on a symmetry axis and, by a rough count from the net moment, may have their d level partly filled, and no run started from a Jahn–Teller distortion that alternates from ion to ion. So r²SCAN+U could have missed a gap that needs such a distortion, or an order of the orbitals or charges.", "The crystal comes out as a metal with its U, which suits insulators: a U favours moments, and an order of charges or orbitals that would open a gap can be missed."]}, "run_times": {"this_property": ["VASP, r²SCAN ground state with its core levels, 2 runs: 14 s (1 atom, 25×25×25 k-mesh) and 54 s (5 atoms, 1,458 k-points, spin-polarised) on 16 vCPUs (AMD EPYC).", "VASP, r²SCAN ΔSCF core-level binding energy from a ground state and a core-hole run, 3 runs: from 2.9 min (27 atoms, 4×4×4 k-mesh) to 20 min (40 atoms, 54 k-points, spin-polarised) on 16 vCPUs (AMD EPYC), summing to 39 min.", "Together these used 11 vCPU-hours.", "Its runs, timed or not, include those on its reference."]}}